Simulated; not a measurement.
{"formula": "Sr2NiIr2", "space_group": "Immm", "property": "Mössbauer parameters", "of": {"nucleus": "193Ir"}, "method": {"name": "r²SCAN", "program": "dft", "known_error": "These runs use's own PAW data, which differ from the ground state's."}, "notes": ["Spin–orbit coupling is left out, which can move the gradients at and beside Ir. In our tests it moved some heavy elements' by next to nothing, and Bi's in Bi₂Se₃ by over half."], "values": {"sites": {"Ir": {"isomer_shift_mm_per_s": 2.26, "quadrupole_splitting_mm_per_s": -1.59, "Vzz_1e21_V_per_m2": -10.1, "asymmetry": 0.32, "Vzz_axis": "along a"}}}, "structure": {"cell": {"a": 4.504, "b": 4.991, "c": 9.709}, "sites": [["Sr", "4i", 0, 0, 0.3082], ["Ni", "2b", 0, 0.5, 0.5], ["Ir", "4g", 0, 0.2521, 0]], "relaxed_in": "r²SCAN", "starting_structure": "a calculated one from the Alexandria database"}, "ground_state": {"method": "r²SCAN", "program": "dft", "energy_above_hull_meV_per_atom": 30, "magnetic_order": "none"}, "notes_on_the_results": {"notes": ["The parameters are for atoms at rest. Velocities are for the γ ray of 73 keV. The splitting has the sign of eQVzz, for the ground level's tabulated quadrupole moment Q of +751 mb (Stone, IAEA, INDC(NDS)-0833, 2021).", "At Ir, a coarser mesh of k-points changes the quadrupole splitting by 0.22 mm/s.", "By Löwdin's projections in the DFT code, Ir's d orbitals hold 8.04 electrons, and dxy + dx²−y² − (dxz + dyz)/2 − dz² is −0.14, with z along the axis of Vzz. These counts move charge from anions to cations, so they compare only between sites with like neighbours, and to about 0.03 electron. A positive imbalance makes Vzz more positive, but uneven p orbitals, which aren't counted, often outweigh it.", "The isomer shift is against Ir metal, from the density at the nucleus by a straight line that is fitted to the measured shifts of 7 sites. So few sites make the known error itself unsure, and five of them are complex ions, which we calculated in salts of our own choice."]}, "run_times": {"this_property": ["r²SCAN single point with electric field gradients (5 atoms, 3,888 k-points): 1.7 min on 4 vCPUs (Intel Xeon).", "r²SCAN single point with electric field gradients on a coarser k-mesh as a check (5 atoms, 2,000 k-points): 25 s on 4 vCPUs (Intel Xeon).", "r²SCAN single point (5 atoms, 864 k-points): 25 s on 4 vCPUs (AMD EPYC).", "Together these used 10 vCPU-minutes."]}}